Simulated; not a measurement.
{"material": "amorphous Ge₂₅Ga₁₃Se₆₂", "nominal_atomic_percent": {"Ga": 13.0, "Ge": 25.0, "Se": 62.0}, "how_its_cells_were_made": "A learned potential (a NEP) cooled 6 melts of about 100 atoms (starting temperature 1200 K) at 0.7 K/ps, under 0.3 GPa, and another, PET-MAD, annealed them. VASP, in r²SCAN+rVV10 without spin, then relaxed each glass's atoms and volume at 0 K. The melts were cooled under a load, which was chosen to bring six trial glasses near their measured densities. So fast a quench leaves more disorder than a real glass has, and the composition may really crystallise or unmix.", "cell": "Number 1 of 6. One cell's values scatter about the glass's.", "atoms_in_the_cell": {"Ga": 12, "Ge": 24, "Se": 60}, "structure": {"method": "A learned potential's quench, last relaxed in r²SCAN+rVV10 by our DFT code.", "cubic_cell_side_angstrom": 14.007, "positions_angstrom": {"Ga": [[6.14, 3.95, 9.95], [1.67, 6.98, 3.46], [12.48, 11.66, 11.56], [7.2, 6.44, 8.32], [2.01, 6.78, 13.99], [9.08, 6.51, 5.67], [9.17, 12.9, 11.12], [13.52, 11.23, 7.75], [9.02, 12.22, 5.45], [5.91, 12.88, 3.15], [13.55, 1.26, 3.15], [9.34, 5.8, 11.14]], "Ge": [[9.86, 10.01, 13.35], [11.68, 9.58, 5.58], [13.74, 4.01, 0.87], [4.65, 13.77, 6.37], [8.07, 1.43, 5.54], [1.5, 11.79, 13.07], [7.4, 12.03, 8.04], [0.47, 0.35, 5.91], [9.34, 9.77, 3.07], [3.06, 2.96, 7.97], [12.73, 6.43, 12.42], [1.8, 5.74, 7.26], [11.69, 3.5, 5.07], [7.43, 4.87, 2.66], [4.95, 6.81, 2.39], [9.98, 3.92, 8.09], [1.87, 9.8, 11.46], [6.97, 11.26, 13.83], [4.92, 7.35, 11.72], [10.53, 2.93, 1.49], [1.34, 7.53, 10.54], [9.19, 2.52, 11.8], [4.27, 13.54, 0.13], [0.03, 9.09, 5.12]], "Se": [[12.98, 13.59, 7.55], [11.1, 1.48, 3.35], [0.44, 11.29, 10.04], [5.57, 12.5, 12.44], [2.49, 0.57, 7.38], [4.15, 9.59, 10.87], [0.48, 8.95, 2.83], [2.73, 5.95, 11.81], [8.88, 4.43, 4.46], [0.17, 1.73, 0.94], [11.5, 9.9, 7.86], [10.76, 3.86, 10.37], [10.63, 7.84, 4.31], [7.82, 0.91, 10.9], [8.15, 13.63, 3.68], [10.9, 1.81, 13.4], [2.13, 13.49, 11.45], [13.11, 6.85, 10.1], [7.66, 9.15, 13.0], [0.99, 3.98, 8.65], [5.11, 4.42, 2.43], [10.94, 9.31, 1.28], [0.58, 13.24, 3.87], [11.87, 4.88, 2.0], [7.6, 3.91, 7.94], [11.07, 2.15, 7.07], [3.61, 4.53, 6.25], [8.94, 13.75, 7.39], [13.94, 7.98, 13.75], [6.92, 7.22, 6.14], [8.0, 11.08, 10.09], [13.31, 11.95, 13.79], [10.87, 5.89, 7.2], [11.37, 13.55, 10.62], [11.06, 11.52, 4.31], [3.88, 8.11, 0.7], [1.75, 5.11, 1.79], [2.32, 7.76, 8.37], [8.22, 3.18, 1.21], [3.06, 1.1, 12.9], [10.47, 6.39, 13.13], [6.28, 10.79, 2.0], [0.25, 6.52, 5.46], [5.29, 0.75, 1.8], [3.83, 7.4, 4.39], [9.18, 12.36, 13.63], [7.65, 10.5, 6.26], [4.45, 2.27, 9.76], [2.78, 11.9, 1.03], [5.22, 12.82, 8.46], [13.74, 4.29, 12.56], [7.31, 7.21, 2.19], [1.34, 10.55, 6.35], [5.1, 6.04, 9.41], [7.5, 4.31, 12.01], [8.77, 7.52, 9.71], [4.31, 12.14, 4.76], [0.2, 2.62, 5.1], [11.2, 9.64, 11.48], [5.6, 1.75, 5.64]]}}, "density": {"method": "The volume that VASP's r²SCAN+rVV10 gave after the learned potential's quench.", "known_error": "It was about 4% under the measured density in 32 chalcogenide glasses and films.", "g_per_cm3": 4.42}, "thermal_conductivity": {"method": "Calculated by the harmonic theory of Allen and Feldman, in r²SCAN+rVV10 without spin, by our plane-wave PAW DFT code. That relaxed the cell's atoms again at its volume, to 0.003 eV/Å, and found its force constants by perturbation theory, at 420 eV and Γ. They were interpolated to 4×4×4 wavevectors, with the long-ranged forces of the Born charges. A mode's diffusivity sums its couplings to the others by the heat flux, and we gave that sum's delta function a Gaussian's standard deviation of 0.45 meV, which is four spacings of the lower half of the modes. The modes have Bose–Einstein statistics, and the structure is frozen at every temperature. Anharmonicity, the long free paths of sound waves, any electrons' heat and a film's interfaces are left out.", "known_error": "It usually reads low, and it failed its check on changes. For about 35 chalcogenide glasses and films at room temperature, it gave a median of about 0.75 of the measured value, and 0.6 to 1.15 for eight in ten. Most bulk selenides read about 0.7, as did Ge₂Sb₂Te₅, the best-measured film, while one laboratory's films and two Te-rich glasses mostly read high. It followed the changes among bulk Ge–Ga–Se glasses, but among like tellurides it did worse than assuming none. Other temperatures are unchecked, and many such glasses soften or crystallise below 600 K.", "at_300_k_w_per_m_k": 0.185, "along_x_y_and_z_at_300_k_w_per_m_k": [0.207, 0.14, 0.208], "by_temperature_w_per_m_k": {"100 K": 0.16, "150 K": 0.174, "200 K": 0.18, "250 K": 0.183, "300 K": 0.185, "400 K": 0.187, "500 K": 0.188, "600 K": 0.188}}, "dielectric_response": {"method": "Perturbation theory in r²SCAN+rVV10 by our DFT code, on one shifted k-point, with the ions' part from the harmonic modes at Γ. One soft mode can dominate that part in a cell.", "known_error": "These weren't checked against measurements, and defect levels in a quenched cell's gap can inflate them. In 99 chalcogenide cells the electronic constant was a median 6% above that of a method in VASP, and the static one 9%.", "electronic_dielectric_constant": 6.77, "static_dielectric_constant": 10.3, "mean_born_charges_e": {"Ga": 2.36, "Ge": 2.44, "Se": -1.45}}, "run_times": ["r²SCAN+rVV10 relaxation, perturbation theory with a field and Allen–Feldman sums in our DFT code (96 atoms): 3,072 s on 16 vCPUs (AMD EPYC)."]}